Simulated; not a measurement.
{"formula": "Mn3AlC2", "space_group": "P6_3/mmc", "property": "optical response and colour of a metal", "method": {"name": "r²SCAN", "program": "dft", "known_error": "In our tests on 21 metals, its reflectance near 633 nm missed the measured one by 4 percentage points in the median, but by 19 to 28 in copper, TiN and AuAl₂, and in an earlier test by 38 in VN."}, "notes": ["The spectrum is that of independent particles, without local fields or spin–orbit coupling. The free electrons' damping isn't calculated, but taken as 0.1 eV. The transitions between bands are smeared by 0.1 eV, and their lifetimes, which would smooth peaks and dips, are left out.", "A reflectance is a flat surface's at normal incidence, and the colour is that of its mirror reflection in daylight. They and ε are means over polarisations. The film is free-standing and has that mean ε, and the sunlight is AM1.5G. The sphere is far smaller than the wavelength, and a value for a range is a mean over photon energy.", "These are the figures of the magnetic order that is given, and can change much with that order. The plasma energy and colour can be far off if the moments are false.", "The lowest plasmon is taken as the first energy at which ε₁ rises through zero with an ε₂ under 2, or under 5 if that zero is sharp. The strongest peak of energy loss can lie far higher. Over 8 eV ε₁ often grazes zero, so the plasmon can be many eV wide, and another zero could have counted. Its energy hasn't been tested against measurement.", "The remaining notes are on the crystal's structure and ground state.", "r²SCAN can give a metal moments that are too large, or that the real one lacks, and can choose the wrong order."], "caution": "The crystal's structure or ground state is in some doubt; see the notes after the results.", "values": {"unscreened_plasma_energy_of_free_electrons_eV": 2.91, "least_unscreened_plasma_energy_over_polarisations_eV": 0.78, "polarisation_of_plasmon_and_onset": "across c", "lowest_plasmon_eV": 12.77, "interband_onset_eV": null, "reflectance_percent": {"450 nm": 50, "550 nm": 51, "633 nm": 51, "650 nm": 51}, "permittivity_at_633_nm": {"ε1": 9.8, "ε2": 22}, "interband_ε2": {"0.5 eV": 48, "0.75 eV": 25, "1 eV": 19, "1.25 eV": 17, "1.5 eV": 21, "2 eV": 22, "3 eV": 18, "5 eV": 12}, "colour_CIELAB": {"L*": 77, "a*": 0, "b*": 1, "C*": 1}, "sunlight_absorbed_by_an_opaque_piece_percent": 48, "daylight_through_a_10_nm_film_percent": 20, "width_of_hyperbolic_range_eV": 0.07, "absorption_of_a_small_sphere_in_water_um2_per_um3": {"400 to 700 nm": 11, "700 to 1350 nm": 4.5}, "mean_interband_ε2_from_800_to_2500_nm": 23}, "structure": {"cell": {"a": 2.909, "c": 17.196}, "sites": [["Mn", "2a", 0, 0, 0], ["Mn", "4f", "1/3", "2/3", 0.1267], ["Al", "2b", 0, 0, 0.25], ["C", "4f", "1/3", "2/3", 0.5719]], "relaxed_in": "r²SCAN", "starting_structure": "a calculated one from the Open Quantum Materials Database"}, "ground_state": {"method": "r²SCAN", "program": "dft", "energy_above_hull_meV_per_atom": 50, "magnetic_order": "antiferromagnetic"}, "notes_on_the_results": {"notes": ["The free electrons' plasma energy is 2.91 eV (3.5 across c and 0.8 along c). The plasmon is given for light polarised across c, where the crystal conducts best. That polarisation's ε₁ first rises through zero at 0.96 eV, but with an ε₂ of 18 that is too damped to count as a plasmon. The lowest zero that is sharp, or has little loss, is the plasmon at 12.77 eV.", "Up to 8 eV, the mean ε₂ of the transitions between bands has a local peak of 23 at 1.7 eV. For light polarised across c, the ε₂ of the transitions between bands is already over 1 at 0.3 eV, the lowest energy that is looked at, so no onset is given. A clear window, in which it stays under 1 just above the plasmon, is looked for only where the plasmon lies under 5 eV.", "The absorption of a small sphere of it in water has no strong, clear peak between 0.5 and 5 eV, but rises to 41 μm² per μm³ by 5 eV. The sphere's plasmon needs ε₁ near −3.5 and a small ε₂.", "From 0.49 eV to 0.56 eV the crystal is hyperbolic: ε₁ is negative for one polarisation and positive for another, and in both larger in size than ε₂. The loss matters least at 0.52 eV, where ε is −64 + 54i across c and 42 + 36i along c. Its lower end is set by the negative ε₁, and just beyond it ε is −74 + 74i across c. Its upper end is set by the positive ε₁, and just beyond it ε is 37 + 38i along c.", "The remaining notes are on the crystal's structure and ground state.", "Against the structure on which the magnetic orders were first compared, the lowest one's relaxation strains the crystal by up to 1.1% and shifts atoms by up to 0.05 Å."]}, "run_times": {"this_property": ["r²SCAN single point with independent-particle optics (12 atoms, 867 k-points, 130 bands, k·p interpolation between the k-points, spin-polarised): 52 s on 16 vCPUs (AMD EPYC)."]}}